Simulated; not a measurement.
{"formula": "C18H8Ag3N3O3", "space_group": "C2/c", "property": "electric field gradients and quadrupole couplings", "method": {"name": "r²SCAN+rVV10", "program": "dft", "known_error": "In our tests on 74 crystals, 83 quadrupole couplings of various elements lay typically 10% from the measured ones, and within 25% four times in five, though small ones can be far off."}, "notes": ["The gradients are for atoms at rest. Vzz is the tensor's principal value of largest size. A coupling is the size of eQVzz/h, for the isotope's tabulated quadrupole moment Q (Stone, IAEA, INDC(NDS)-0833, 2021). A site's number counts its element's sites in the structure's order.", "Our tests had no ²H, and no ¹⁴N in a molecule. Where water or a CH₃, NH₃ or NH₄ group turns, a measured coupling is an average, and can be far smaller.", "The remaining notes are on the crystal's structure and ground state.", "r²SCAN+rVV10 puts Cu's and Ag's filled d levels too high, so such a compound's gap is typically 0.6 to 1.1 eV too narrow, and can close."], "caution": "Some of these results are doubtful; see the notes after them.", "values": {"sites": {"Ag1": {"Vzz_1e21_V_per_m2": -28.6, "asymmetry": 0.05}, "Ag2": {"Vzz_1e21_V_per_m2": 5.03, "asymmetry": 0.52}, "C1": {"Vzz_1e21_V_per_m2": -4.1, "asymmetry": 0.07}, "C2": {"Vzz_1e21_V_per_m2": 3.26, "asymmetry": 0.02}, "C3": {"Vzz_1e21_V_per_m2": 3.68, "asymmetry": 0.06}, "C4": {"Vzz_1e21_V_per_m2": 3.47, "asymmetry": 0.32}, "C5": {"Vzz_1e21_V_per_m2": -2.96, "asymmetry": 0.37}, "C6": {"Vzz_1e21_V_per_m2": 2.86, "asymmetry": 0.29}, "C7": {"Vzz_1e21_V_per_m2": -3.83, "asymmetry": 0.07}, "C8": {"Vzz_1e21_V_per_m2": -1.79, "asymmetry": 0.13}, "C9": {"Vzz_1e21_V_per_m2": 1.89, "asymmetry": 0.86}, "O1": {"Vzz_1e21_V_per_m2": 22.1, "asymmetry": 0.47, "isotope": "17O", "quadrupole_coupling_size_MHz": 13.7, "highest_NQR_line_MHz": 3.95}, "O2": {"Vzz_1e21_V_per_m2": 20.9, "asymmetry": 0.97, "isotope": "17O", "quadrupole_coupling_size_MHz": 12.9, "highest_NQR_line_MHz": 3.44}, "N1": {"Vzz_1e21_V_per_m2": 0.79, "asymmetry": 0.23, "Vzz_axis": "along b (towards a neighbouring O)", "isotope": "14N", "quadrupole_coupling_size_MHz": 0.39, "highest_NQR_line_MHz": 0.315}, "N2": {"Vzz_1e21_V_per_m2": -6.98, "asymmetry": 0.15, "Vzz_axis": "towards a neighbouring C", "isotope": "14N", "quadrupole_coupling_size_MHz": 3.45, "highest_NQR_line_MHz": 2.72}, "H1": {"Vzz_1e21_V_per_m2": 2.94, "asymmetry": 0.04, "isotope": "2H", "quadrupole_coupling_size_MHz": 0.203, "highest_NQR_line_MHz": 0.155}, "H2": {"Vzz_1e21_V_per_m2": 2.81, "asymmetry": 0.05, "isotope": "2H", "quadrupole_coupling_size_MHz": 0.194, "highest_NQR_line_MHz": 0.148}, "H3": {"Vzz_1e21_V_per_m2": 2.77, "asymmetry": 0.05, "isotope": "2H", "quadrupole_coupling_size_MHz": 0.191, "highest_NQR_line_MHz": 0.146}, "H4": {"Vzz_1e21_V_per_m2": 2.88, "asymmetry": 0.06, "isotope": "2H", "quadrupole_coupling_size_MHz": 0.199, "highest_NQR_line_MHz": 0.152}}}, "structure": {"cell": {"a": 19.241, "b": 13.38, "c": 6.727, "beta": 101.43}, "sites": [["Ag", "4e", 0, 0.0931, 0.25], ["Ag", "8f", 0.0934, 0.0633, 0.978], ["C", "8f", 0.1095, 0.0865, 0.3218], ["C", "8f", 0.108, 0.3569, 0.3866], ["C", "8f", 0.1306, 0.3898, 0.5851], ["C", "8f", 0.1566, 0.3398, 0.2632], ["C", "8f", 0.1741, 0.0961, 0.3825], ["C", "8f", 0.2022, 0.4057, 0.6628], ["C", "8f", 0.2209, 0.1598, 0.7832], ["C", "8f", 0.2285, 0.3557, 0.3404], ["C", "8f", 0.2473, 0.1109, 0.4573], ["O", "4e", 0, 0.8566, 0.25], ["O", "8f", 0.0271, 0.2843, 0.908], ["N", "4e", 0, 0.7598, 0.25], ["N", "8f", 0.1787, 0.1704, 0.8826], ["H", "8f", 0.0523, 0.3426, 0.329], ["H", "8f", 0.0922, 0.4014, 0.681], ["H", "8f", 0.1393, 0.3128, 0.1096], ["H", "8f", 0.22, 0.4299, 0.8181]], "relaxed_in": "r²SCAN+rVV10", "starting_structure": "a measured one from the Crystallography Open Database"}, "ground_state": {"method": "r²SCAN+rVV10", "program": "dft", "energy_above_hull_meV_per_atom": 529, "magnetic_order": "none"}, "notes_on_the_results": {"notes": ["By Löwdin's projections, N1's p orbital along the axis of Vzz holds 0.98 electrons, and the two across it 1.07 each on average; N2's p orbital along the axis of Vzz holds 1.48 electrons, and the two across it 1.15 each on average. These counts move charge from anions to cations, so they compare only between sites with like neighbours, and to about 0.03 electron. In our tests such counts followed large changes of a gradient, but not always those of about 10%.", "Where the asymmetry is near 1, Vzz's sign and axis say little."]}, "run_times": {"this_property": ["r²SCAN+rVV10 single point with electric field gradients (70 atoms, 45 k-points): 45 s on 16 vCPUs (AMD EPYC).", "r²SCAN+rVV10 single point (70 atoms, 45 k-points): 53 s on 16 vCPUs (AMD EPYC).", "Together these used 26 vCPU-minutes."]}}